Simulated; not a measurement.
{"formula": "BaAgAs", "space_group": "P-6m2", "property": "piezoelectric response", "method": {"name": "r²SCAN+rVV10, from the Berry phases and stresses of strained cells, the Born charges and the vibrations at Γ, at 0 K, with the response to a field in r²SCAN", "program": "dft", "known_error": "In our tests of r²SCAN on three crystals like wurtzite, d₃₃ was 2 to 20% from the measured one, and a soft crystal's coefficients, or those whose electrons' and atoms' parts largely cancel, can be much further off."}, "notes": ["The coefficients are the independent ones of one domain, in Voigt's notation, with x along a and y in the plane of a and b. e is for a held strain, and d for a free crystal. Both change sign in the inverted crystal."], "caution": "Some of these results are doubtful; see the notes after them.", "values": {"largest_longitudinal_e_C_per_m2": 0.04, "largest_longitudinal_d_pC_per_N": 0.5, "largest_shear_d_pC_per_N": 1.0, "size_of_hydrostatic_d_pC_per_N": 0.0, "largest_longitudinal_g_mV_m_per_N": 2.6, "largest_thickness_coupling_k2_percent": 0.0, "largest_shear_thickness_coupling_k2_percent": 0.0, "largest_clamped_film_e31f_C_per_m2": 0.05, "largest_harvesting_figure_GPa": 0.02, "e_C_per_m2": {"e22": -0.04}, "d_pC_per_N": {"d22": -0.5}, "elastic_constants_GPa": {"C11": 118, "C12": 39.0, "C13": 26.9, "C33": 75.0, "C44": 28.4}}, "structure": {"cell": {"a": 4.594, "c": 13.46}, "sites": [["Ba", "1a", 0, 0, 0], ["Ba", "2g", 0, 0, 0.3342], ["Ag", "1d", "1/3", "2/3", 0.5], ["Ag", "2i", "2/3", "1/3", 0.1669], ["As", "1f", "2/3", "1/3", 0.5], ["As", "2h", "1/3", "2/3", 0.1696]], "relaxed_in": "r²SCAN+rVV10", "starting_structure": "a calculated one from the Alexandria database"}, "ground_state": {"method": "r²SCAN+rVV10", "program": "dft", "energy_above_hull_meV_per_atom": 9, "magnetic_order": "none"}, "notes_on_the_results": {"notes": ["The longitudinal e is largest in size along the lattice's [1 −1 0], at −0.04 C/m². Of that, +0.06 comes from the electrons with the atoms held, and −0.10 from the atoms' shifts, to which the vibration at 162 cm⁻¹ (66% As and 33% Ag, by kinetic energy) gives −0.11.", "A plate's most nearly longitudinal thickness vibration has a coupling k² of under 0.1%, however the plate is cut. A shear thickness vibration's k² is under 0.1% in any cut.", "In a film that its substrate holds in the plane, the transverse coefficient e₃₁,f, which is the charge on its faces for a stretch in the plane, is up to 0.05 C/m² in size, with the film's normal along the lattice's [1 −1 0]. With that normal, e₃₁,f is +0.05 C/m² for a stretch along (x, y, z) = (0.50, 0.87, 0.00), against +0.01 for one across that. Of the +0.05, −0.08 comes from the electrons with the atoms held, and +0.13 from the atoms' shifts, to which the vibration at 162 cm⁻¹ (66% As and 33% Ag, by kinetic energy) gives +0.14. The harvesting figure e₃₁,f²/ε is under 0.1 GPa.", "In size, the largest longitudinal d is 0.5 pC/N, along the lattice's [1 −1 0]. The largest voltage coefficient g of a plate with electrodes on its faces, which is d over the free crystal's permittivity, both along its normal, is 2.6 mV m/N, along the lattice's [1 −1 0]. The largest shear coefficient of any cut is 1.0 pC/N in size, with the field along a, and the shear in a plane that contains the field. The crystal isn't polar, so an equal pressure on all sides gives no polarisation.", "No total e here reaches 0.1 C/m², and two programs' values can differ by 0.02 C/m², so e and the figures that follow from it are rough.", "A run warned that its k-mesh is coarse for the Berry phase, since the states at two neighbouring points overlap by only 0.78. So e and the figures that follow from it may be off, by an amount that we haven't tested.", "The remaining notes are on the crystal's structure and ground state.", "The crystal lies 9 meV per atom above another structure of this formula, a measured one (COD 7209304) in space group P6_3/mmc.", "In r²SCAN+rVV10, a gap as narrow as this crystal's is often half the real one, or less."]}, "run_times": {"this_property": ["r²SCAN+rVV10 finite-difference Γ-point phonons with their ground state (9 atoms, 192 k-points): 2.0 min on 16 vCPUs (Intel Xeon).", "r²SCAN DFPT permittivity and Born charges with their ground state (9 atoms, 192 k-points, 507-point k-mesh for the density and further k-points of its own for the field's response): 1.9 min on 16 vCPUs (Intel Xeon).", "r²SCAN+rVV10 single point with Berry-phase polarisation, 3 runs (9 atoms, 400 k-points): 33 s each on 4 vCPUs (Intel Xeon), summing to 99 s.", "r²SCAN+rVV10 single point with Berry-phase polarisation, 2 runs (9 atoms, 400 k-points): 33 to 46 s each on 16 vCPUs (Intel Xeon).", "Together these used 91 vCPU-minutes."]}}